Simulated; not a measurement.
{"formula": "Bi2FeSbO8", "space_group": "Cmmm", "property": "electric field gradients and quadrupole couplings", "method": {"name": "r²SCAN+U (U = 2.5 eV on Fe)", "program": "dft", "known_error": "In our tests on 74 crystals, none a known magnet or with a U, 83 quadrupole couplings lay typically 10% from the measured ones, but small ones can be far off, and in four salts with nearly degenerate d orbitals Fe's Mössbauer splittings were mostly 1.6 to 3 times too large."}, "notes": ["The gradients are for atoms at rest. Vzz is the tensor's principal value of largest size. A coupling is the size of eQVzz/h, for the isotope's tabulated quadrupole moment Q (Stone, IAEA, INDC(NDS)-0833, 2021, and for Bi arXiv:2503.19488). A site's number counts its element's sites in the structure's order. The gradients are calculated with harder PAW data than usual, which can change the gradients at elements other than Bi by about a tenth.", "Spin–orbit coupling is left out, which can move the gradients at and beside Bi and Sb. In our tests it moved some heavy elements' by next to nothing, and Bi's in Bi₂Se₃ by over half.", "The gradients are those of the magnetic state, whose order, uneven filling of the orbitals or slight distortion can give a site a gradient or an asymmetry that the structure's symmetry forbids. Where it makes a site's atoms differ, the largest is given. An NQR line leaves out the hyperfine field of that order, which would split it.", "The remaining notes are on the crystal's structure and ground state.", "r²SCAN+U can choose the wrong magnetic order, or give one to a crystal that really has none."], "caution": "Some of these results are doubtful; see the notes after them.", "structure": {"cell": {"a": 6.853, "b": 6.957, "c": 6.632}, "sites": [["Bi", "4k", 0, 0, 0.2449], ["Fe", "2b", 0.5, 0, 0], ["Sb", "2c", 0.5, 0, 0.5], ["O", "4g", 0.2152, 0, 0], ["O", "4h", 0.21, 0, 0.5], ["O", "8n", 0, 0.32, 0.261]], "relaxed_in": "r²SCAN+U (U = 2.5 eV on Fe)", "starting_structure": "a calculated one from the Alexandria database"}, "values": {"sites": {"Bi": {"Vzz_1e21_V_per_m2": 6.06, "asymmetry": 0.93, "Vzz_axis": "along a", "isotope": "209Bi", "quadrupole_coupling_size_MHz": 61.8, "highest_NQR_line_MHz": 9.54}, "Fe": {"Vzz_1e21_V_per_m2": 9.2, "asymmetry": 0.85}, "Sb": {"Vzz_1e21_V_per_m2": 6.69, "asymmetry": 0.7, "isotope": "121Sb", "quadrupole_coupling_size_MHz": 87.8, "highest_NQR_line_MHz": 24.4}, "O1": {"Vzz_1e21_V_per_m2": -9.78, "asymmetry": 0.26, "isotope": "17O", "quadrupole_coupling_size_MHz": 6.05, "highest_NQR_line_MHz": 1.79}, "O2": {"Vzz_1e21_V_per_m2": -11.3, "asymmetry": 0.31, "isotope": "17O", "quadrupole_coupling_size_MHz": 7.01, "highest_NQR_line_MHz": 2.07}, "O3": {"Vzz_1e21_V_per_m2": -11.3, "asymmetry": 0.65, "isotope": "17O", "quadrupole_coupling_size_MHz": 7.0, "highest_NQR_line_MHz": 1.96}}}, "ground_state": {"method": "r²SCAN+U", "program": "dft", "energy_above_hull_meV_per_atom": 124, "magnetic_order": "ferromagnetic", "kind_of_order_is_decided_in_this_method": false}, "notes_on_the_results": {"notes": ["By Löwdin's projections, Bi's p orbital along the axis of Vzz holds 0.51 electrons, and the two across it 0.54 each on average. These counts move charge from anions to cations, so they compare only between sites with like neighbours, and to about 0.03 electron. In our tests an imbalance of under 0.2 electron followed the gradient poorly.", "At Fe, Sb, O1, O2 and O3, a coarser mesh of k-points may change the gradient by up to a quarter, or by 0.04 × 10²¹ V/m² where it is small.", "Where the asymmetry is near 1, Vzz's sign and axis say little.", "The remaining notes are on the crystal's structure and ground state.", "The magnetic order is undecided, since the lowest states are too close to rank with confidence.", "The electrons with a U may settle in several states, and this is the lowest that a search found in this cell.", "The crystal comes out as a metal with its U, which suits insulators: a U favours moments, and an order of charges or orbitals that would open a gap can be missed."]}, "run_times": {"this_property": ["r²SCAN+U single point with electric field gradients, 2 runs (12 atoms, spin-polarised, 800 eV cutoff): 66 s (576 k-points) and 1.8 min (1,176 k-points) on 16 vCPUs (AMD EPYC).", "r²SCAN+U single point (12 atoms, 768 k-points, spin-polarised): 55 s on 16 vCPUs (AMD EPYC).", "Together these used 62 vCPU-minutes."]}}